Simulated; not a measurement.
{"formula": "C7H10N2", "space_group": "P2_1/c", "property": "doping limits", "method": {"name": "r²SCAN+rVV10 supercells of the charged native defects, at one k-point, corrected for their size, and set against HSE06's band edges", "program": "VASP 6.6.1, with our DFT code for the band edges and the permittivity, and pydefect 0.10.1 for the correction", "known_error": "Where two crystals' limits differed by 0.75 eV or more, the one with the lower value had reached the higher measured carrier density in 26 of 26 p-type pairs, mostly against three oxides, and 36 of 47 n-type ones, and in wide gaps the limits can be too hopeful by 0.7 eV or more."}, "notes": ["A limit is the Fermi level at which the first of these native defects costs nothing, and says nothing of whether a dopant dissolves or is shallow.", "The remaining notes are on the crystal's structure and ground state.", "In a crystal of molecules, the gap in r²SCAN+rVV10 was typically 35 to 45% narrower than by G₀W₀ in our tests."], "caution": "Some of these results are doubtful; see the notes after them.", "structure": {"cell": {"a": 11.506, "b": 7.467, "c": 7.603, "beta": 89.79}, "sites": [["C", "4e", 0.0984, 0.1721, 0.3302], ["C", "4e", 0.1572, 0.5563, 0.6036], ["C", "4e", 0.1883, 0.0594, 0.2398], ["C", "4e", 0.2391, 0.6629, 0.5196], ["C", "4e", 0.3046, 0.0664, 0.2939], ["C", "4e", 0.3546, 0.6537, 0.5717], ["C", "4e", 0.3886, 0.5401, 0.7077], ["H", "4e", 0.0128, 0.1514, 0.2725], ["H", "4e", 0.0668, 0.5631, 0.5649], ["H", "4e", 0.0918, 0.1404, 0.4708], ["H", "4e", 0.1188, 0.1848, 0.8219], ["H", "4e", 0.2141, 0.7507, 0.4128], ["H", "4e", 0.2768, 0.2417, 0.4961], ["H", "4e", 0.42, 0.7313, 0.5022], ["H", "4e", 0.4022, 0.1302, 0.5095], ["H", "4e", 0.4397, 0.0987, 0.8167], ["H", "4e", 0.4671, 0.5905, 0.208], ["N", "4e", 0.3414, 0.1824, 0.4266], ["N", "4e", 0.504, 0.5351, 0.7665]], "relaxed_in": "r²SCAN+rVV10", "starting_structure": "a measured one from the Crystallography Open Database"}, "values": {"host_band_gap_eV": 4.3, "p_type_limit_above_valence_band_eV": 0.48, "n_type_limit_below_conduction_band_eV": null, "growth_for_these_limits": "the only one that competing phases leave"}, "ground_state": {"method": "r²SCAN+rVV10", "program": "our DFT code", "energy_above_hull_meV_per_atom": 105, "magnetic_order": "none"}, "notes_on_the_results": {"notes": ["The limits are from vacancies of C, H and N; interstitial C, H and N; the antisites C on H, C on N, H on C, H on N, N on C and N on H. Of the sites of C and H, only three each were calculated. Net charges are in brackets, with any spin. The elements' usual charges are no guide here, so each is taken with its electrons paired at growing charges of both signs, up to one that is too great for it, and beyond 4 only as far as its ions' full charges lead. Unpaired electrons are tried where one of those states has a level for them. A listed state needn't be the defect's stable one anywhere in the gap, and at a high charge may include carriers that the host traps beside it. A defect that rebuilds its bonds in a way that wasn't calculated may cost less, which would make a limit too hopeful. The supercell has 152 atoms, and its images lie 10.7 Å apart. There, at one mean-value k-point, away from Γ, VASP relaxed 254 defect structures with PBEsol, and then, with r²SCAN+rVV10, each defect's best at each charge that it held. A relaxation stops, often at its first step in the second functional, once it is predicted to gain under 4 meV more in the first or 8 meV in the second, and that gain is counted. One that runs out of steps may have up to 50 meV left. The size correction (after Kumagai and Oba) uses a static permittivity of 2.9 to 3.8 by axis.", "Aligned by the mean electrostatic potential, HSE06's valence-band top lies 0.40 eV below r²SCAN+rVV10's, and its conduction-band bottom 0.37 eV above r²SCAN+rVV10's, whose gap is 3.53 eV with the supercell's settings. The chemical potentials are bounded by the crystal's competing phases, calculated in our DFT code with r²SCAN+rVV10 at 0 K, and by H₂ and N₂ at 1000 K and 1 bar, with free energies from CODATA and the NIST-JANAF tables. Any lower form of its own formula is ignored. These energies put the crystal 105 meV per atom above its competing phases of other formulas, so it is taken as level with them, which narrows the chemical potentials' range or fixes them. No growth is in equilibrium with so unstable a crystal. Its own atoms' chemical potentials are on average 0.10 eV higher than those that are used, and one element's may be many times that, which could shift a limit either way.", "p-type limit: 0.48 eV, counted from the valence-band top into the gap. With the Fermi level there, N on C (+) costs nothing. This is with chemical potentials, counted from the elements at 0 K, of 0.00 eV for C, −0.32 eV for H and −0.49 eV for N, in equilibrium with elemental C, solid CH₄ from the Materials Project and solid NH₃ from the Materials Project. By these energies the crystal can't form from H₂ and N₂ at 1000 K and 1 bar (−0.71 eV for H and −1.03 eV for N).", "In that growth, with the Fermi level at the valence-band top, the formation energies, in the order in which the donors would pin it, are −0.48 eV for N on C (+), −0.32 eV for the N vacancy (+), −0.18 eV for interstitial H (+), 0.35 eV for the C vacancy (+, spin 1/2), 0.70 eV for H on C (+), 1.14 eV for C on N (+), 1.36 eV for the H vacancy (+), 3.06 eV for interstitial C (2+), 4.02 eV for N on H (2+), 2.36 eV for interstitial C (+, spin 1/2), 2.51 eV for interstitial N (+), 2.91 eV for N on H (+, spin 1/2) and 4.04 eV for C on H (+). Where a defect costs more at a greater charge, by these energies it never takes that charge with the Fermi level in the gap. For a lower form of interstitial N (+), a lower form of C on H (+) and H on N (2+) there is only a rough estimate from PBEsol, by which each would pin the Fermi level later. N on C (+) has 1 H at 1.02 Å, where C had 1 H at 1.08 Å.", "n-type limit: not settled, since the atoms didn't settle around one form of the H vacancy (−) and one form of N on H (2−) and the whole cell rearranged around the C vacancy (2−) and one form of H on C (−), which might pin first. The structures that did settle put it at 0.29 eV or more, counted from the conduction-band bottom into the gap. With the Fermi level at that value, C on N (−) costs nothing. This is in the same growth.", "In that growth, with the Fermi level at the conduction-band bottom, the formation energies, in the order in which the acceptors would pin it, are −0.29 eV for C on N (−), −0.05 eV for interstitial H (−), 0.47 eV for H on C (−), 0.79 eV for interstitial N (−), 0.85 eV for the H vacancy (−), 0.93 eV for the N vacancy (−), 1.95 eV for interstitial C (2−), 2.09 eV for N on H (2−), 1.46 eV for N on H (−, spin 1/2), 1.70 eV for interstitial C (−, spin 1/2), 2.63 eV for N on C (−) and 4.06 eV for C on H (−). Where a defect costs more at a greater charge, by these energies it never takes that charge with the Fermi level in the gap. For the C vacancy (4−), a lower form of interstitial C (2−), interstitial N (3−), a lower form of C on H (−), C on H (3−), C on H (2−), H on C (3−), H on N (2−), a lower form of N on C (−) and N on C (3−) there is only a rough estimate from PBEsol, by which each would pin the Fermi level later. C on N (−) has 2 H at 1.09 Å, where N had 2 H at 1.02 Å.", "HSE06 often falls short in a gap this wide. DD-RSH-CAM, a hybrid whose exact exchange follows the crystal's screening in r²SCAN, puts the band edges 6.0 eV apart, by our DFT code and without spin–orbit coupling. With its edges in place of HSE06's, the same defects would give a p-type limit of 1.39 eV. In our tests on four oxides and nitrides, published n-type limits lay within about 0.2 eV of DD-RSH-CAM's, and three p-type ones between the two hybrids'.", "The C vacancy (2+), the H vacancy (3+), the H vacancy (2+), the N vacancy (3+), the N vacancy (2+), interstitial C (4+), interstitial C (3+), interstitial H (3+), interstitial H (2+), interstitial N (3+), interstitial N (2+), C on H (3+), C on H (2+), C on N (3+), C on N (2+), H on C (3+), H on C (2+), H on N (4+), H on N (3+), N on C (3+), N on C (2+), N on H (4+) and N on H (3+) are left out, since each doesn't hold that charge here, and takes electrons from the valence band or from distant atoms. The H vacancy (3−), the H vacancy (2−), the N vacancy (3−), the N vacancy (2−), interstitial C (4−), interstitial H (3−), interstitial H (2−), C on H (5−), C on N (3−), C on N (2−), H on N (4−) and N on H (4−) are left out, since each doesn't hold that charge here, and gives electrons to the conduction band or to distant atoms. Whether a defect holds a charge was tested only in PBEsol or r²SCAN, so a state that is left out might be held with the Fermi level between r²SCAN's band edge and HSE06's.", "The remaining notes are on the crystal's structure and ground state.", "Its volume ends 8% smaller than in the measured structure from which it began. The calculation leaves out thermal and zero-point expansion."]}, "run_times": {"this_property": ["Our DFT code, r²SCAN single point, 2 runs (76 atoms): 11 s (18 k-points) and 16 s (75 k-points) on 16 vCPUs.", "Our DFT code, r²SCAN single point with band energies, 3 runs (76 atoms): from 22 s (32 k-points, bands at 4 k-points) to 40 s (18 k-points, bands at 67 k-points) on 16 vCPUs (Intel Xeon), summing to 86 s.", "Our DFT code, HSE06 single point with band energies (76 atoms, 8 k-points, bands at 2 k-points): 3.9 min on 16 vCPUs (Intel Xeon).", "Our DFT code, r²SCAN DFPT Γ-point phonons, permittivity and Born charges with their ground state (76 atoms, 18 k-points, further k-points of its own for the field's response): 2.0 min on 16 vCPUs (AMD EPYC).", "pydefect, finite-size charge corrections, 279 runs: 2 to 4 s each on 4 vCPUs, summing to 10 min.", "Our DFT code, r²SCAN DFPT permittivity and Born charges with their ground state (76 atoms, 18 k-points, further k-points of its own for the field's response): 24 s on 16 vCPUs (Intel Xeon).", "Our DFT code, RPA@r²SCAN dielectric matrix at one q-point with its ground state (76 atoms, 2 k-points, 2,725 empty bands, 100 eV screening cutoff): 7.2 min on 16 vCPUs (Intel Xeon).", "Our DFT code, DD-RSH-CAM single point (76 atoms, 8 k-points): 2.1 min on 16 vCPUs (Intel Xeon).", "Our DFT code, DD-RSH-CAM's screened stand-in single point with band energies (76 atoms, 8 k-points, bands at 2 k-points): 2.1 min on 16 vCPUs (AMD EPYC).", "Its runs, timed or not, include those on the perfect crystal, and any on an element, but not those behind its hull of competing phases."]}}